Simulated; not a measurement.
{"formula": "CeNiC2", "space_group": "Amm2", "property": "relaxed structure and ground state", "method": {"name": "HSEsol", "program": "dft", "in_general": "The crystal is relaxed with density functional theory in a plane-wave PAW code, using HSEsol, a hybrid of PBEsol with a quarter of exact exchange at short range, with spin. DFT starts from a learned potential's guess (PET-MAD or PET-OMat) where that lies near the starting structure, and from the starting structure too where the guess goes far. A few collinear magnetic orders are tried wherever a moment survives, and the relaxation keeps the starting symmetry unless such an order lowers it. All this is at 0 K, for perfectly ordered crystals, without zero-point energy, spin–orbit coupling, a Hubbard U or long-range dispersion forces. Here r²SCAN relaxes each crystal first and searches its magnetic orders. HSEsol then relaxes it again on a coarser k-mesh, and its energy is corrected to the usual mesh by the change that r²SCAN shows between the two. In HSE06, where we tested it, that leaves an error of about 2 meV per atom in an insulator, and up to 20 in a metal. Where both functionals give a crystal no moments and a gap of over 0.15 eV, and r²SCAN shows that the coarser mesh displaces its structure, that is corrected in the same way.", "caveats": ["Elemental Ni's magnetic order and energy are in doubt, since its d orbitals have several states. In our tests in HSE06, a ferromagnet of lower symmetry lay 0.05 eV per atom below the cubic one that was compared.", "Elemental Ce has several states of the f electrons in HSEsol, and we haven't checked that the lowest is found. So a formation energy is less sure than usual.", "HSEsol keeps HSE06's screening length, which HSE06's authors chose partly by its agreement with 13 solids' measured band gaps."]}, "notes": ["Ce's 4f electrons are in the valence. Functionals often place such levels poorly, and we haven't tested HSEsol on them.", "HSEsol began from r²SCAN's result, and ran on a coarser k-mesh. Its energy is corrected to the usual mesh by the change that r²SCAN shows between the two, which in a metal leaves it uncertain by 5 to 20 meV per atom.", "Elemental Ni's magnetic order and energy are in doubt, since its d orbitals have several states. In our tests in HSE06, a ferromagnet of lower symmetry lay 0.05 eV per atom below the cubic one that was compared.", "Elemental Ce has several states of the f electrons in HSEsol, and we haven't checked that the lowest is found. So a formation energy is less sure than usual."], "values": {"volume_Å3_per_atom": 13.06, "density_g_per_cm3": 7.08, "formation_energy_eV_per_atom": -0.366, "band_gap_eV": 0.0, "magnetic_order": "ferromagnetic", "net_spin_moment_μB_per_formula_unit": 1.22, "largest_atomic_spin_moment_μB": 0.99}, "structure": {"cell": {"a": 3.845, "b": 4.496, "c": 6.045}, "sites": [["Ce", "2a", 0, 0, 0], ["Ni", "2b", 0.5, 0, 0.3929], ["C", "4e", 0.5, 0.1504, 0.6984]], "relaxed_in": "HSEsol", "starting_structure": "a calculated one from the Materials Project", "before_relaxation": {"space_group": "Amm2", "cell": {"a": 3.863, "b": 4.509, "c": 6.059}, "sites": [["Ce", "2a", 0, 0, 0], ["Ni", "2b", 0.5, 0, 0.3945], ["C", "4e", 0.5, 0.1526, 0.7037]]}}, "notes_on_the_results": {"notes": ["Relaxed CeNiC₂: space group Amm2, 4 atoms in the primitive cell, 13.06 Å³ per atom, 7.08 g/cm³", "Neighbours: Ce has 8 C (4 at 2.73 and 4 at 2.76 Å), 6 Ni (4 at 3.03 and 2 at 3.06 Å) and 6 Ce (4 at 3.77 and 2 at 3.85 Å) [4 more C at 3.70 Å]. Ni has 4 C (2 at 1.96 and 2 at 1.97 Å) and 6 Ce (4 at 3.03 and 2 at 3.06 Å). C has 1 C at 1.35 Å, 2 Ni at 1.96 and 1.97 Å and 4 Ce (2 at 2.73 and 2 at 2.76 Å). The shortest Ni–Ni distance is 3.77 Å.", "Formation energy: −0.366 eV per atom, from fcc Ce (space group Fm-3m, ferromagnetic in the lowest state that our search found in HSEsol), ferromagnetic fcc Ni (space group Fm-3m) and graphite (space group P6_3/mmc).", "Magnetism: undecided, since the states that were compared may fill their orbitals differently. The results here are for the one that ends lowest, which is ferromagnetic, with a net moment of 1.22 μB per formula unit (μ₀M = 0.272 T). That doubt is from r²SCAN's search. The moments within atomic spheres, whose radii are about 0.4 of each atom's shortest bond and so grow with it, are Ce 0.99 μB. r²SCAN searched the magnetic orders from ten collinear starts, and its best with opposed spins was then relaxed in HSEsol too. In HSEsol that lies 4.3 meV per Ce above parallel spins, give or take 80 on these k-meshes, which is too little to rank them.", "r²SCAN had relaxed the crystal to 13.18 Å³ per atom.", "Band gap (HSEsol): none, so it is a metal."]}, "run_times": {"this_calculation": ["r²SCAN single point, 14 runs: from 17 s (4 atoms, 576 k-points, light settings) to 7.1 min (8 atoms, 300 k-points, spin-polarised, light settings) on 4 vCPUs, summing to 21 min.", "r²SCAN single point, 6 runs (spin-polarised): from 16 s (16 atoms, 144 k-points, light settings) to 8.6 min (4 atoms, 4,050 k-points) on 16 vCPUs, summing to 11 min.", "r²SCAN relaxation (4 atoms, 672 k-points, spin-polarised, 7 steps): 2.9 min on 4 vCPUs (AMD EPYC).", "r²SCAN relaxation, 2 runs (spin-polarised): 43 s (8 atoms, 360 k-points, 6 steps) and 5.2 min (4 atoms, 4,032 k-points, 10 steps) on 16 vCPUs (AMD EPYC).", "HSEsol single point, 4 runs (spin-polarised): from 2.8 min to 8.5 min (both of those: 4 atoms, 8×8×8 k-mesh) on 16 vCPUs, summing to 27 min.", "PBEsol+U single point, 4 runs (spin-polarised): from 4 s (4 atoms, 48 k-points) to 8 s (8 atoms, 32 k-points) on 4 vCPUs (AMD EPYC), summing to 21 s.", "PBEsol+U search for the lowest filling of the orbitals, 2 runs (spin-polarised, light settings): 6 s (4 atoms, 48 k-points) and 14 s (8 atoms, 32 k-points) on 4 vCPUs (AMD EPYC).", "HSEsol relaxation, 2 runs (spin-polarised): 12 min (4 atoms, 8×8×8 k-mesh, 6 steps) and 26 min (8 atoms, 256 k-points, 7 steps) on 16 vCPUs.", "Together these used 24 vCPU-hours."]}}